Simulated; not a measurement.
{"material": "amorphous Sm₀.₉Nb₀.₁O₁.₆ on GaN", "family": "amorphous insulators on GaN and silicon carbide", "design": {"channel": "GaN", "host": "Sm", "guest": "Nb", "share": 0.1, "nitrogen": 0}, "what": "one periodic stack of amorphous Sm₀.₉Nb₀.₁O₁.₆ and GaN(0001), with two interfaces", "formula": "Ga120Nb4Sm36H18N120O73", "method": "Quenched from the melt with the learned potential PET-MAD, and partly relaxed in r²SCAN (our DFT code) with the channel's inner planes held. The barriers use this stack's line-up, HSE06 edges for the channel, and dielectric-dependent PBE0 edges for the vibrating glass. The channel is two mirrored halves, whose backs are capped with hydrogen and face each other across a gap.", "check_against_measurements": {"summary": "Barriers for holes were compared with 18 photoemission values from three groups, mostly of simple oxides on GaN. A change of insulator within one group's values was 0.63 eV off, against 1.03 eV for predicting no change, but among the metal oxides alone it was hardly better than predicting no change. Barriers for electrons failed the same check (1.6 eV off, no better than no change), and oxynitrides, the interface's own dipole and the other properties are unchecked.", "properties": {"barrier for holes": {"bar": "missed, with an error in a change of 0.63 eV, where 0.5 was allowed and predicting no change gives 1.03", "least_change_taken_as_resolved": "0.65 eV"}}, "failed": {"barrier for electrons": "an error in a change of 1.63 eV, against a bar of 0.50 and 1.60 for predicting no change"}}, "known_limit": "Against 12 measured cases on GaN and SiC, ten of this method's conduction edges were within about 0.8 eV, as often high as low. MgO's was about 3 eV too low, and that of an oxide of Al and Ti 1.5 eV too high. So a change in the barrier for electrons between insulators was no better than predicting none. Where our DFT code holds a lanthanide's 4f shell in the core, it uses pslibrary's PAW files with an added f projector. That projector was set by agreement with VASP, so a repeat in VASP isn't wholly independent.", "caveats": ["The learned potential treated Sm as Y. DFT has Sm with its 4f shell in the core, so the edges leave out any 4f levels.", "By our own rule, a cell is partly crystallised if its cations' strongest Bragg peak is over half a perfect crystal's. Glassy ones have 0.15 to 0.4 of it, and some lie between.", "The hybrid's gaps of these glasses can miss those of real films by about 2 eV either way. Silica's is 9.9 eV against a measured 8.9 (Afanas'ev and Stesmans, 2000), and MgO's barriers on GaN are 2.3 eV for holes and 0.1 for electrons, against a measured 1.2 and 2.8 (Supardan and colleagues, 2019)."], "quench_ps": 13.8, "partly_crystallised": false, "strongest_bragg_peak_of_the_cations": 0.327, "barriers_ev": {"electrons": 1.031, "holes": 1.206}, "r2scan_gap_at_one_k_point_ev": 2.293, "largest_force_left_ev_angstrom": 0.143, "structure_from_learned_potential": {"lattice_angstrom": [[9.567, 5.524, 0.0], [-9.567, 5.524, 0.0], [0.0, 0.0, 48.229]], "sites_fractional": [["Ga", 0.9926, 0.5083, 0.5817], ["Ga", 0.1842, 0.839, 0.5823], ["Ga", 0.0022, 0.9997, 0.5808], ["Ga", 0.1679, 0.3321, 0.5812], ["Ga", 0.3232, 0.6519, 0.5819], ["Ga", 0.3279, 0.1651, 0.5786], ["Ga", 0.5056, 0.501, 0.5824], ["Ga", 0.6603, 0.8327, 0.5833], ["Ga", 0.5041, 0.0035, 0.5805], ["Ga", 0.6602, 0.3222, 0.5825], ["Ga", 0.8377, 0.6766, 0.5817], ["Ga", 0.8414, 0.1717, 0.5823], ["N", 0.1655, 0.6652, 0.5682], ["N", 0.3398, 0.0044, 0.5669], ["N", 0.162, 0.1671, 0.5666], ["N", 0.3363, 0.4949, 0.5683], ["N", 0.4912, 0.827, 0.5694], ["N", 0.4991, 0.3315, 0.5685], ["N", 0.6679, 0.6713, 0.5687], ["N", 0.8317, 0.9985, 0.5694], ["N", 0.6732, 0.1666, 0.5678], ["N", 0.8224, 0.499, 0.5689], ["N", 0.0113, 0.8364, 0.569], ["N", 0.0052, 0.3431, 0.5692], ["Ga", 0.1666, 0.6665, 0.5279], ["Ga", 0.3338, 0.9998, 0.5271], ["Ga", 0.1657, 0.1669, 0.5269], ["Ga", 0.334, 0.4993, 0.5279], ["Ga", 0.4989, 0.8321, 0.5285], ["Ga", 0.5007, 0.3338, 0.528], ["Ga", 0.6668, 0.6676, 0.5283], ["Ga", 0.8325, 0.9996, 0.5285], ["Ga", 0.6678, 0.1671, 0.5277], ["Ga", 0.8314, 0.4996, 0.5283], ["Ga", 0.002, 0.8337, 0.5282], ["Ga", 0.0008, 0.3349, 0.5283], ["N", 0.0, 0.5, 0.5146], ["N", 0.1667, 0.8333, 0.5146], ["N", 0.0, 0.0, 0.5146], ["N", 0.1667, 0.3333, 0.5146], ["N", 0.3333, 0.6667, 0.5146], ["N", 0.3333, 0.1667, 0.5146], ["N", 0.5, 0.5, 0.5146], ["N", 0.6667, 0.8333, 0.5146], ["N", 0.5, 0.0, 0.5146], ["N", 0.6667, 0.3333, 0.5146], ["N", 0.8333, 0.6667, 0.5146], ["N", 0.8333, 0.1667, 0.5146], ["Ga", 0.0, 0.5, 0.4741], ["Ga", 0.1667, 0.8333, 0.4741], ["Ga", 0.0, 0.0, 0.4741], ["Ga", 0.1667, 0.3333, 0.4741], ["Ga", 0.3333, 0.6667, 0.4741], ["Ga", 0.3333, 0.1667, 0.4741], ["Ga", 0.5, 0.5, 0.4741], ["Ga", 0.6667, 0.8333, 0.4741], ["Ga", 0.5, 0.0, 0.4741], ["Ga", 0.6667, 0.3333, 0.4741], ["Ga", 0.8333, 0.6667, 0.4741], ["Ga", 0.8333, 0.1667, 0.4741], ["N", 0.1667, 0.6667, 0.4608], ["N", 0.3333, 1.0, 0.4608], ["N", 0.1667, 0.1667, 0.4608], ["N", 0.3333, 0.5, 0.4608], ["N", 0.5, 0.8333, 0.4608], ["N", 0.5, 0.3333, 0.4608], ["N", 0.6667, 0.6667, 0.4608], ["N", 0.8333, 1.0, 0.4608], ["N", 0.6667, 0.1667, 0.4608], ["N", 0.8333, 0.5, 0.4608], ["N", 0.0, 0.8333, 0.4608], ["N", 1.0, 0.3333, 0.4608], ["Ga", 0.1667, 0.6667, 0.4202], ["Ga", 0.3333, 1.0, 0.4202], ["Ga", 0.1667, 0.1667, 0.4202], ["Ga", 0.3333, 0.5, 0.4202], ["Ga", 0.5, 0.8333, 0.4202], ["Ga", 0.5, 0.3333, 0.4202], ["Ga", 0.6667, 0.6667, 0.4202], ["Ga", 0.8333, 1.0, 0.4202], ["Ga", 0.6667, 0.1667, 0.4202], ["Ga", 0.8333, 0.5, 0.4202], ["Ga", 0.0, 0.8333, 0.4202], ["Ga", 1.0, 0.3333, 0.4202], ["N", 0.0, 0.5, 0.4069], ["N", 0.1667, 0.8333, 0.4069], ["N", 0.0, 0.0, 0.4069], ["N", 0.1667, 0.3333, 0.4069], ["N", 0.3333, 0.6667, 0.4069], ["N", 0.3333, 0.1667, 0.4069], ["N", 0.5, 0.5, 0.4069], ["N", 0.6667, 0.8333, 0.4069], ["N", 0.5, 0.0, 0.4069], ["N", 0.6667, 0.3333, 0.4069], ["N", 0.8333, 0.6667, 0.4069], ["N", 0.8333, 0.1667, 0.4069], ["Ga", 0.0, 0.5, 0.3664], ["Ga", 0.1667, 0.8333, 0.3664], ["Ga", 0.0, 0.0, 0.3664], ["Ga", 0.1667, 0.3333, 0.3664], ["Ga", 0.3333, 0.6667, 0.3664], ["Ga", 0.3333, 0.1667, 0.3664], ["Ga", 0.5, 0.5, 0.3664], ["Ga", 0.6667, 0.8333, 0.3664], ["Ga", 0.5, 0.0, 0.3664], ["Ga", 0.6667, 0.3333, 0.3664], ["Ga", 0.8333, 0.6667, 0.3664], ["Ga", 0.8333, 0.1667, 0.3664], ["N", 0.1667, 0.6667, 0.3531], ["N", 0.3333, 1.0, 0.3531], ["N", 0.1667, 0.1667, 0.3531], ["N", 0.3333, 0.5, 0.3531], ["N", 0.5, 0.8333, 0.3531], ["N", 0.5, 0.3333, 0.3531], ["N", 0.6667, 0.6667, 0.3531], ["N", 0.8333, 1.0, 0.3531], ["N", 0.6667, 0.1667, 0.3531], ["N", 0.8333, 0.5, 0.3531], ["N", 0.0, 0.8333, 0.3531], ["N", 1.0, 0.3333, 0.3531], ["H", 0.3333, 1.0, 0.3319], ["H", 0.1667, 0.1667, 0.3319], ["H", 0.3333, 0.5, 0.3319], ["H", 0.5, 0.8333, 0.3319], ["H", 0.6667, 0.6667, 0.3319], ["H", 0.6667, 0.1667, 0.3319], ["H", 0.8333, 0.5, 0.3319], ["H", 0.0, 0.8333, 0.3319], ["H", 1.0, 0.3333, 0.3319], ["Ga", 0.001, 0.5025, 0.0008], ["Ga", 0.1632, 0.8279, 0.9978], ["Ga", 0.0077, 0.0057, 0.0006], ["Ga", 0.1757, 0.3471, 0.0007], ["Ga", 0.34, 0.6749, 0.0015], ["Ga", 0.3332, 0.1713, 0.9992], ["Ga", 0.5053, 0.5093, 0.9983], ["Ga", 0.6749, 0.8439, 0.0016], ["Ga", 0.5064, 0.0046, 0.9998], ["Ga", 0.671, 0.3382, 0.9984], ["Ga", 0.8353, 0.6738, 0.0005], ["Ga", 0.8499, 0.1747, 0.9984], ["N", 0.1692, 0.6687, 0.0136], ["N", 0.3344, 0.0022, 0.0112], ["N", 0.1721, 0.1758, 0.0133], ["N", 0.3429, 0.5092, 0.0141], ["N", 0.5065, 0.8415, 0.0143], ["N", 0.5025, 0.3381, 0.0117], ["N", 0.6688, 0.6725, 0.0135], ["N", 0.8424, 0.0078, 0.0141], ["N", 0.6762, 0.1729, 0.0115], ["N", 0.8342, 0.5048, 0.0132], ["N", 0.0047, 0.837, 0.0134], ["N", 0.006, 0.3397, 0.014], ["Ga", 0.1668, 0.6671, 0.0538], ["Ga", 0.333, 0.9998, 0.0527], ["Ga", 0.1676, 0.168, 0.0537], ["Ga", 0.335, 0.5011, 0.054], ["Ga", 0.5009, 0.8345, 0.0542], ["Ga", 0.5005, 0.3343, 0.0529], ["Ga", 0.6665, 0.6668, 0.0537], ["Ga", 0.8348, 0.0016, 0.054], ["Ga", 0.6686, 0.1678, 0.0528], ["Ga", 0.8332, 0.5004, 0.0536], ["Ga", 0.001, 0.8337, 0.0536], ["Ga", 0.0004, 0.3337, 0.0539], ["N", 0.0, 0.5, 0.0671], ["N", 0.1667, 0.8333, 0.0671], ["N", 0.0, 0.0, 0.0671], ["N", 0.1667, 0.3333, 0.0671], ["N", 0.3333, 0.6667, 0.0671], ["N", 0.3333, 0.1667, 0.0671], ["N", 0.5, 0.5, 0.0671], ["N", 0.6667, 0.8333, 0.0671], ["N", 0.5, 0.0, 0.0671], ["N", 0.6667, 0.3333, 0.0671], ["N", 0.8333, 0.6667, 0.0671], ["N", 0.8333, 0.1667, 0.0671], ["Ga", 0.0, 0.5, 0.1077], ["Ga", 0.1667, 0.8333, 0.1077], ["Ga", 0.0, 0.0, 0.1077], ["Ga", 0.1667, 0.3333, 0.1077], ["Ga", 0.3333, 0.6667, 0.1077], ["Ga", 0.3333, 0.1667, 0.1077], ["Ga", 0.5, 0.5, 0.1077], ["Ga", 0.6667, 0.8333, 0.1077], ["Ga", 0.5, 0.0, 0.1077], ["Ga", 0.6667, 0.3333, 0.1077], ["Ga", 0.8333, 0.6667, 0.1077], ["Ga", 0.8333, 0.1667, 0.1077], ["N", 0.1667, 0.6667, 0.121], ["N", 0.3333, 1.0, 0.121], ["N", 0.1667, 0.1667, 0.121], ["N", 0.3333, 0.5, 0.121], ["N", 0.5, 0.8333, 0.121], ["N", 0.5, 0.3333, 0.121], ["N", 0.6667, 0.6667, 0.121], ["N", 0.8333, 1.0, 0.121], ["N", 0.6667, 0.1667, 0.121], ["N", 0.8333, 0.5, 0.121], ["N", 0.0, 0.8333, 0.121], ["N", 1.0, 0.3333, 0.121], ["Ga", 0.1667, 0.6667, 0.1616], ["Ga", 0.3333, 1.0, 0.1616], ["Ga", 0.1667, 0.1667, 0.1616], ["Ga", 0.3333, 0.5, 0.1616], ["Ga", 0.5, 0.8333, 0.1616], ["Ga", 0.5, 0.3333, 0.1616], ["Ga", 0.6667, 0.6667, 0.1616], ["Ga", 0.8333, 1.0, 0.1616], ["Ga", 0.6667, 0.1667, 0.1616], ["Ga", 0.8333, 0.5, 0.1616], ["Ga", 0.0, 0.8333, 0.1616], ["Ga", 1.0, 0.3333, 0.1616], ["N", 0.0, 0.5, 0.1748], ["N", 0.1667, 0.8333, 0.1748], ["N", 0.0, 0.0, 0.1748], ["N", 0.1667, 0.3333, 0.1748], ["N", 0.3333, 0.6667, 0.1748], ["N", 0.3333, 0.1667, 0.1748], ["N", 0.5, 0.5, 0.1748], ["N", 0.6667, 0.8333, 0.1748], ["N", 0.5, 0.0, 0.1748], ["N", 0.6667, 0.3333, 0.1748], ["N", 0.8333, 0.6667, 0.1748], ["N", 0.8333, 0.1667, 0.1748], ["Ga", 0.0, 0.5, 0.2154], ["Ga", 0.1667, 0.8333, 0.2154], ["Ga", 0.0, 0.0, 0.2154], ["Ga", 0.1667, 0.3333, 0.2154], ["Ga", 0.3333, 0.6667, 0.2154], ["Ga", 0.3333, 0.1667, 0.2154], ["Ga", 0.5, 0.5, 0.2154], ["Ga", 0.6667, 0.8333, 0.2154], ["Ga", 0.5, 0.0, 0.2154], ["Ga", 0.6667, 0.3333, 0.2154], ["Ga", 0.8333, 0.6667, 0.2154], ["Ga", 0.8333, 0.1667, 0.2154], ["N", 0.1667, 0.6667, 0.2287], ["N", 0.3333, 1.0, 0.2287], ["N", 0.1667, 0.1667, 0.2287], ["N", 0.3333, 0.5, 0.2287], ["N", 0.5, 0.8333, 0.2287], ["N", 0.5, 0.3333, 0.2287], ["N", 0.6667, 0.6667, 0.2287], ["N", 0.8333, 1.0, 0.2287], ["N", 0.6667, 0.1667, 0.2287], ["N", 0.8333, 0.5, 0.2287], ["N", 0.0, 0.8333, 0.2287], ["N", 1.0, 0.3333, 0.2287], ["H", 0.3333, 1.0, 0.2498], ["H", 0.1667, 0.1667, 0.2498], ["H", 0.3333, 0.5, 0.2498], ["H", 0.5, 0.8333, 0.2498], ["H", 0.6667, 0.6667, 0.2498], ["H", 0.6667, 0.1667, 0.2498], ["H", 0.8333, 0.5, 0.2498], ["H", 0.0, 0.8333, 0.2498], ["H", 1.0, 0.3333, 0.2498], ["O", 0.2135, 0.9264, 0.899], ["O", 0.8467, 0.8541, 0.8426], ["O", 0.1735, 0.315, 0.6213], ["Sm", 0.4922, 0.3447, 0.9363], ["O", 0.7461, 0.4233, 0.743], ["O", 0.3913, 0.7565, 0.7322], ["O", 0.9893, 0.4981, 0.9627], ["Sm", 0.8248, 0.8923, 0.647], ["O", 0.6513, 0.2292, 0.7865], ["O", 0.3584, 0.6393, 0.9067], ["O", 0.7751, 0.0893, 0.7345], ["O", 0.9447, 0.4929, 0.787], ["Sm", 0.0881, 0.6134, 0.819], ["O", 0.5593, 0.7536, 0.7957], ["O", 0.3249, 0.1701, 0.9595], ["O", 0.8875, 0.1843, 0.7931], ["O", 0.8493, 0.7108, 0.6197], ["O", 0.5263, 0.5027, 0.6205], ["O", 0.6396, 0.2925, 0.6212], ["Sm", 0.0398, 0.928, 0.8179], ["O", 0.8856, 0.1762, 0.9603], ["Sm", 0.8111, 0.9807, 0.8726], ["Sm", 0.3201, 0.4829, 0.8783], ["O", 0.0197, 0.0876, 0.6711], ["O", 0.3356, 0.2649, 0.6603], ["Sm", 0.0966, 0.2596, 0.8199], ["Sm", 0.9367, 0.1919, 0.7007], ["O", 0.0759, 0.7801, 0.7966], ["O", 0.6726, 0.5191, 0.7913], ["Nb", 0.0564, 0.7514, 0.8906], ["Sm", 0.8891, 0.5148, 0.7013], ["O", 0.7926, 0.361, 0.8558], ["Sm", 0.4626, 0.7813, 0.8331], ["O", 0.482, 0.1572, 0.9098], ["Sm", 0.8623, 0.869, 0.937], ["O", 0.276, 0.1251, 0.615], ["Sm", 0.0516, 0.753, 0.6444], ["O", 0.7461, 0.0014, 0.6757], ["Sm", 0.7101, 0.498, 0.6376], ["O", 0.0397, 0.0941, 0.7301], ["O", 0.3545, 0.6912, 0.9636], ["Sm", 0.9719, 0.3615, 0.8787], ["Sm", 0.2317, 0.2741, 0.7556], ["O", 0.9717, 0.0436, 0.9059], ["Sm", 0.3089, 0.1361, 0.8754], ["O", 0.0355, 0.5821, 0.9043], ["Sm", 0.8477, 0.5337, 0.9393], ["O", 0.1924, 0.3826, 0.9633], ["O", 0.3429, 0.3142, 0.8999], ["Sm", 0.3676, 0.6287, 0.7706], ["O", 0.7575, 0.2021, 0.9], ["O", 0.8297, 0.6855, 0.9623], ["O", 0.1474, 0.4682, 0.8485], ["Nb", 0.6094, 0.3563, 0.7708], ["O", 0.0058, 0.0108, 0.6193], ["O", 0.901, 0.785, 0.673], ["O", 0.436, 0.6936, 0.6756], ["Sm", 0.1748, 0.5442, 0.9391], ["Sm", 0.6815, 0.6881, 0.8182], ["Sm", 0.9118, 0.6655, 0.7681], ["O", 0.2413, 0.8431, 0.6194], ["O", 0.173, 0.1289, 0.843], ["Sm", 0.1031, 0.2029, 0.9366], ["O", 0.2932, 0.7081, 0.8043], ["O", 0.0812, 0.6143, 0.6738], ["O", 0.1759, 0.4027, 0.6745], ["O", 0.9711, 0.5413, 0.619], ["Sm", 0.8664, 0.3118, 0.7603], ["O", 0.1207, 0.3726, 0.9078], ["Sm", 0.5176, 0.7053, 0.9386], ["O", 0.8742, 0.2052, 0.6196], ["Sm", 0.7068, 0.1467, 0.6476], ["O", 0.1864, 0.9778, 0.6652], ["O", 0.5121, 0.1986, 0.8553], ["O", 0.6901, 0.8696, 0.9636], ["O", 0.8981, 0.7333, 0.9057], ["Sm", 0.3259, 0.9868, 0.9418], ["Nb", 0.1592, 0.1595, 0.6432], ["Sm", 0.8827, 0.0141, 0.7661], ["O", 0.0247, 0.0139, 0.9628], ["O", 0.9821, 0.7277, 0.7261], ["Sm", 0.0481, 0.9243, 0.7022], ["O", 0.8521, 0.8187, 0.7843], ["Sm", 0.3934, 0.0912, 0.6466], ["O", 0.302, 0.469, 0.7348], ["Sm", 0.2333, 0.5707, 0.7059], ["O", 0.6706, 0.3539, 0.9599], ["O", 0.4996, 0.6216, 0.849], ["Sm", 0.558, 0.9017, 0.7047], ["Sm", 0.7006, 0.0626, 0.9379], ["O", 0.5136, 0.525, 0.959], ["O", 0.1593, 0.8096, 0.9596], ["O", 0.6354, 0.8367, 0.6214], ["Sm", 0.7379, 0.1811, 0.8262], ["O", 0.9999, 0.405, 0.7242], ["O", 0.5192, 0.0203, 0.6185], ["Sm", 0.3737, 0.4902, 0.6507], ["O", 0.5117, 0.0077, 0.9609], ["O", 0.0563, 0.7469, 0.8526], ["Nb", 0.6427, 0.2724, 0.8847], ["O", 0.9165, 0.1873, 0.8506], ["O", 0.8684, 0.3114, 0.6727], ["Sm", 0.04, 0.4189, 0.643], ["O", 0.677, 0.4331, 0.9041], ["O", 0.3007, 0.6036, 0.6203], ["O", 0.6823, 0.8834, 0.9109], ["O", 0.2402, 0.408, 0.7894], ["O", 0.7065, 0.4594, 0.6787], ["O", 0.4878, 0.9911, 0.6728], ["Sm", 0.4293, 0.8125, 0.6385], ["O", 0.6332, 0.9814, 0.845], ["O", 0.4296, 0.2742, 0.7583], ["O", 0.0833, 0.1034, 0.7881]]}, "structure_after_r2scan": {"lattice_angstrom": [[9.567, 5.524, 0.0], [-9.567, 5.524, 0.0], [0.0, 0.0, 48.229]], "sites_fractional": [["Ga", 0.9892, 0.5074, 0.5804], ["Ga", 0.1791, 0.8337, 0.5793], ["Ga", 0.0019, 0.9959, 0.5801], ["Ga", 0.1686, 0.3282, 0.5829], ["Ga", 0.3188, 0.6489, 0.5821], ["Ga", 0.3301, 0.163, 0.5808], ["Ga", 0.5024, 0.4983, 0.5824], ["Ga", 0.6547, 0.8328, 0.5829], ["Ga", 0.498, 0.0023, 0.5811], ["Ga", 0.6603, 0.3215, 0.5811], ["Ga", 0.8334, 0.6756, 0.5794], ["Ga", 0.8424, 0.168, 0.5808], ["N", 0.1625, 0.6599, 0.5668], ["N", 0.3365, 0.0039, 0.5665], ["N", 0.1643, 0.1648, 0.5676], ["N", 0.3338, 0.4923, 0.5687], ["N", 0.486, 0.8261, 0.5693], ["N", 0.4977, 0.3298, 0.5685], ["N", 0.662, 0.6703, 0.5684], ["N", 0.8312, 0.9942, 0.5689], ["N", 0.6718, 0.1629, 0.5678], ["N", 0.8196, 0.4984, 0.5676], ["N", 0.0082, 0.8332, 0.5674], ["N", 0.006, 0.3419, 0.5695], ["Ga", 0.1666, 0.6656, 0.5272], ["Ga", 0.3341, 0.001, 0.527], ["Ga", 0.1668, 0.1671, 0.5276], ["Ga", 0.3335, 0.4988, 0.5282], ["Ga", 0.4977, 0.8321, 0.5285], ["Ga", 0.4998, 0.3332, 0.5281], ["Ga", 0.6652, 0.6672, 0.528], ["Ga", 0.8324, 0.9986, 0.5282], ["Ga", 0.6674, 0.1662, 0.5277], ["Ga", 0.8311, 0.4995, 0.5275], ["Ga", 0.0016, 0.8336, 0.5273], ["Ga", 0.0019, 0.3352, 0.5284], ["N", 0.0, 0.5, 0.5146], ["N", 0.1667, 0.8333, 0.5146], ["N", 0.0, 0.0, 0.5146], ["N", 0.1667, 0.3333, 0.5146], ["N", 0.3333, 0.6667, 0.5146], ["N", 0.3333, 0.1667, 0.5146], ["N", 0.5, 0.5, 0.5146], ["N", 0.6667, 0.8333, 0.5146], ["N", 0.5, 0.0, 0.5146], ["N", 0.6667, 0.3333, 0.5146], ["N", 0.8333, 0.6667, 0.5146], ["N", 0.8333, 0.1667, 0.5146], ["Ga", 0.0, 0.5, 0.4741], ["Ga", 0.1667, 0.8333, 0.4741], ["Ga", 0.0, 0.0, 0.4741], ["Ga", 0.1667, 0.3333, 0.4741], ["Ga", 0.3333, 0.6667, 0.4741], ["Ga", 0.3333, 0.1667, 0.4741], ["Ga", 0.5, 0.5, 0.4741], ["Ga", 0.6667, 0.8333, 0.4741], ["Ga", 0.5, 0.0, 0.4741], ["Ga", 0.6667, 0.3333, 0.4741], ["Ga", 0.8333, 0.6667, 0.4741], ["Ga", 0.8333, 0.1667, 0.4741], ["N", 0.1667, 0.6667, 0.4608], ["N", 0.3333, 1.0, 0.4608], ["N", 0.1667, 0.1667, 0.4608], ["N", 0.3333, 0.5, 0.4608], ["N", 0.5, 0.8333, 0.4608], ["N", 0.5, 0.3333, 0.4608], ["N", 0.6667, 0.6667, 0.4608], ["N", 0.8333, 1.0, 0.4608], ["N", 0.6667, 0.1667, 0.4608], ["N", 0.8333, 0.5, 0.4608], ["N", 0.0, 0.8333, 0.4608], ["N", 1.0, 0.3333, 0.4608], ["Ga", 0.1667, 0.6667, 0.4202], ["Ga", 0.3333, 1.0, 0.4202], ["Ga", 0.1667, 0.1667, 0.4202], ["Ga", 0.3333, 0.5, 0.4202], ["Ga", 0.5, 0.8333, 0.4202], ["Ga", 0.5, 0.3333, 0.4202], ["Ga", 0.6667, 0.6667, 0.4202], ["Ga", 0.8333, 1.0, 0.4202], ["Ga", 0.6667, 0.1667, 0.4202], ["Ga", 0.8333, 0.5, 0.4202], ["Ga", 0.0, 0.8333, 0.4202], ["Ga", 1.0, 0.3333, 0.4202], ["N", 0.0, 0.5, 0.4069], ["N", 0.1667, 0.8333, 0.4069], ["N", 0.0, 0.0, 0.4069], ["N", 0.1667, 0.3333, 0.4069], ["N", 0.3333, 0.6667, 0.4069], ["N", 0.3333, 0.1667, 0.4069], ["N", 0.5, 0.5, 0.4069], ["N", 0.6667, 0.8333, 0.4069], ["N", 0.5, 0.0, 0.4069], ["N", 0.6667, 0.3333, 0.4069], ["N", 0.8333, 0.6667, 0.4069], ["N", 0.8333, 0.1667, 0.4069], ["Ga", 0.0, 0.5, 0.3664], ["Ga", 0.1667, 0.8333, 0.3664], ["Ga", 0.0, 0.0, 0.3664], ["Ga", 0.1667, 0.3333, 0.3664], ["Ga", 0.3333, 0.6667, 0.3664], ["Ga", 0.3333, 0.1667, 0.3664], ["Ga", 0.5, 0.5, 0.3664], ["Ga", 0.6667, 0.8333, 0.3664], ["Ga", 0.5, 0.0, 0.3664], ["Ga", 0.6667, 0.3333, 0.3664], ["Ga", 0.8333, 0.6667, 0.3664], ["Ga", 0.8333, 0.1667, 0.3664], ["N", 0.1667, 0.6667, 0.3531], ["N", 0.3333, 1.0, 0.3531], ["N", 0.1667, 0.1667, 0.3531], ["N", 0.3333, 0.5, 0.3531], ["N", 0.5, 0.8333, 0.3531], ["N", 0.5, 0.3333, 0.3531], ["N", 0.6667, 0.6667, 0.3531], ["N", 0.8333, 1.0, 0.3531], ["N", 0.6667, 0.1667, 0.3531], ["N", 0.8333, 0.5, 0.3531], ["N", 0.0, 0.8333, 0.3531], ["N", 1.0, 0.3333, 0.3531], ["H", 0.3333, 1.0, 0.3319], ["H", 0.1667, 0.1667, 0.3319], ["H", 0.3333, 0.5, 0.3319], ["H", 0.5, 0.8333, 0.3319], ["H", 0.6667, 0.6667, 0.3319], ["H", 0.6667, 0.1667, 0.3319], ["H", 0.8333, 0.5, 0.3319], ["H", 0.0, 0.8333, 0.3319], ["H", 1.0, 0.3333, 0.3319], ["Ga", 0.9947, 0.4964, 0.0013], ["Ga", 0.1571, 0.8189, 0.9992], ["Ga", 0.0059, 0.0027, 0.0014], ["Ga", 0.1738, 0.3465, 0.0013], ["Ga", 0.339, 0.6722, 0.0018], ["Ga", 0.3286, 0.1671, 0.001], ["Ga", 0.5039, 0.508, 0.9997], ["Ga", 0.671, 0.8409, 0.0019], ["Ga", 0.5008, 1.0, 0.0008], ["Ga", 0.6671, 0.3324, 0.999], ["Ga", 0.8321, 0.6709, 0.0012], ["Ga", 0.848, 0.1699, 0.9989], ["N", 0.1657, 0.6612, 0.014], ["N", 0.3284, 0.9965, 0.012], ["N", 0.1685, 0.1746, 0.014], ["N", 0.3414, 0.5075, 0.0146], ["N", 0.5035, 0.8385, 0.0148], ["N", 0.5, 0.335, 0.0122], ["N", 0.6673, 0.6714, 0.0141], ["N", 0.8402, 0.0037, 0.0144], ["N", 0.6737, 0.1681, 0.0118], ["N", 0.8295, 0.5011, 0.0135], ["N", 0.0017, 0.8333, 0.014], ["N", 0.0028, 0.3358, 0.0143], ["Ga", 0.1664, 0.6659, 0.054], ["Ga", 0.3321, 0.9989, 0.0532], ["Ga", 0.1667, 0.168, 0.0541], ["Ga", 0.3347, 0.501, 0.0543], ["Ga", 0.5005, 0.834, 0.0545], ["Ga", 0.5003, 0.3341, 0.0532], ["Ga", 0.6664, 0.6671, 0.0541], ["Ga", 0.8344, 0.001, 0.0542], ["Ga", 0.6685, 0.1672, 0.053], ["Ga", 0.8326, 0.5001, 0.0538], ["Ga", 0.0004, 0.8332, 0.054], ["Ga", 0.0, 0.3332, 0.0541], ["N", 0.0, 0.5, 0.0671], ["N", 0.1667, 0.8333, 0.0671], ["N", 0.0, 0.0, 0.0671], ["N", 0.1667, 0.3333, 0.0671], ["N", 0.3333, 0.6667, 0.0671], ["N", 0.3333, 0.1667, 0.0671], ["N", 0.5, 0.5, 0.0671], ["N", 0.6667, 0.8333, 0.0671], ["N", 0.5, 0.0, 0.0671], ["N", 0.6667, 0.3333, 0.0671], ["N", 0.8333, 0.6667, 0.0671], ["N", 0.8333, 0.1667, 0.0671], ["Ga", 0.0, 0.5, 0.1077], ["Ga", 0.1667, 0.8333, 0.1077], ["Ga", 0.0, 0.0, 0.1077], ["Ga", 0.1667, 0.3333, 0.1077], ["Ga", 0.3333, 0.6667, 0.1077], ["Ga", 0.3333, 0.1667, 0.1077], ["Ga", 0.5, 0.5, 0.1077], ["Ga", 0.6667, 0.8333, 0.1077], ["Ga", 0.5, 0.0, 0.1077], ["Ga", 0.6667, 0.3333, 0.1077], ["Ga", 0.8333, 0.6667, 0.1077], ["Ga", 0.8333, 0.1667, 0.1077], ["N", 0.1667, 0.6667, 0.121], ["N", 0.3333, 1.0, 0.121], ["N", 0.1667, 0.1667, 0.121], ["N", 0.3333, 0.5, 0.121], ["N", 0.5, 0.8333, 0.121], ["N", 0.5, 0.3333, 0.121], ["N", 0.6667, 0.6667, 0.121], ["N", 0.8333, 1.0, 0.121], ["N", 0.6667, 0.1667, 0.121], ["N", 0.8333, 0.5, 0.121], ["N", 0.0, 0.8333, 0.121], ["N", 1.0, 0.3333, 0.121], ["Ga", 0.1667, 0.6667, 0.1616], ["Ga", 0.3333, 1.0, 0.1616], ["Ga", 0.1667, 0.1667, 0.1616], ["Ga", 0.3333, 0.5, 0.1616], ["Ga", 0.5, 0.8333, 0.1616], ["Ga", 0.5, 0.3333, 0.1616], ["Ga", 0.6667, 0.6667, 0.1616], ["Ga", 0.8333, 1.0, 0.1616], ["Ga", 0.6667, 0.1667, 0.1616], ["Ga", 0.8333, 0.5, 0.1616], ["Ga", 0.0, 0.8333, 0.1616], ["Ga", 1.0, 0.3333, 0.1616], ["N", 0.0, 0.5, 0.1748], ["N", 0.1667, 0.8333, 0.1748], ["N", 0.0, 0.0, 0.1748], ["N", 0.1667, 0.3333, 0.1748], ["N", 0.3333, 0.6667, 0.1748], ["N", 0.3333, 0.1667, 0.1748], ["N", 0.5, 0.5, 0.1748], ["N", 0.6667, 0.8333, 0.1748], ["N", 0.5, 0.0, 0.1748], ["N", 0.6667, 0.3333, 0.1748], ["N", 0.8333, 0.6667, 0.1748], ["N", 0.8333, 0.1667, 0.1748], ["Ga", 0.0, 0.5, 0.2154], ["Ga", 0.1667, 0.8333, 0.2154], ["Ga", 0.0, 0.0, 0.2154], ["Ga", 0.1667, 0.3333, 0.2154], ["Ga", 0.3333, 0.6667, 0.2154], ["Ga", 0.3333, 0.1667, 0.2154], ["Ga", 0.5, 0.5, 0.2154], ["Ga", 0.6667, 0.8333, 0.2154], ["Ga", 0.5, 0.0, 0.2154], ["Ga", 0.6667, 0.3333, 0.2154], ["Ga", 0.8333, 0.6667, 0.2154], ["Ga", 0.8333, 0.1667, 0.2154], ["N", 0.1667, 0.6667, 0.2287], ["N", 0.3333, 1.0, 0.2287], ["N", 0.1667, 0.1667, 0.2287], ["N", 0.3333, 0.5, 0.2287], ["N", 0.5, 0.8333, 0.2287], ["N", 0.5, 0.3333, 0.2287], ["N", 0.6667, 0.6667, 0.2287], ["N", 0.8333, 1.0, 0.2287], ["N", 0.6667, 0.1667, 0.2287], ["N", 0.8333, 0.5, 0.2287], ["N", 0.0, 0.8333, 0.2287], ["N", 1.0, 0.3333, 0.2287], ["H", 0.3333, 1.0, 0.2498], ["H", 0.1667, 0.1667, 0.2498], ["H", 0.3333, 0.5, 0.2498], ["H", 0.5, 0.8333, 0.2498], ["H", 0.6667, 0.6667, 0.2498], ["H", 0.6667, 0.1667, 0.2498], ["H", 0.8333, 0.5, 0.2498], ["H", 0.0, 0.8333, 0.2498], ["H", 1.0, 0.3333, 0.2498], ["O", 0.1884, 0.8944, 0.8994], ["O", 0.839, 0.8343, 0.8424], ["O", 0.1766, 0.3047, 0.6223], ["Sm", 0.4753, 0.3357, 0.9386], ["O", 0.7119, 0.3952, 0.7397], ["O", 0.3751, 0.7576, 0.7348], ["O", 0.9672, 0.4769, 0.9636], ["Sm", 0.8198, 0.8873, 0.6447], ["O", 0.6078, 0.2003, 0.7839], ["O", 0.347, 0.6401, 0.9045], ["O", 0.7481, 0.0697, 0.7333], ["O", 0.903, 0.4589, 0.7886], ["Sm", 0.0747, 0.5938, 0.8168], ["O", 0.5561, 0.7435, 0.8], ["O", 0.3099, 0.1603, 0.9621], ["O", 0.8497, 0.1516, 0.7931], ["O", 0.8423, 0.7179, 0.6166], ["O", 0.5232, 0.4986, 0.6207], ["O", 0.6484, 0.2973, 0.6196], ["Sm", 0.0292, 0.9084, 0.8149], ["O", 0.884, 0.1665, 0.9609], ["Sm", 0.8184, 0.9773, 0.8716], ["Sm", 0.2963, 0.4619, 0.8789], ["O", 0.0092, 0.0714, 0.6696], ["O", 0.3172, 0.266, 0.6667], ["Sm", 0.0687, 0.2447, 0.8184], ["Sm", 0.9268, 0.1824, 0.6981], ["O", 0.0622, 0.7564, 0.7917], ["O", 0.6203, 0.4837, 0.7869], ["Nb", 0.0255, 0.7368, 0.8879], ["Sm", 0.855, 0.4849, 0.6978], ["O", 0.7555, 0.352, 0.8546], ["Sm", 0.4454, 0.7621, 0.8381], ["O", 0.4589, 0.1419, 0.9104], ["Sm", 0.8604, 0.8686, 0.9374], ["O", 0.3094, 0.146, 0.6186], ["Sm", 0.0462, 0.7551, 0.6412], ["O", 0.7377, 0.9904, 0.6758], ["Sm", 0.7155, 0.5036, 0.6365], ["O", 0.0106, 0.0677, 0.7287], ["O", 0.3576, 0.6939, 0.9641], ["Sm", 0.9477, 0.365, 0.8781], ["Sm", 0.2027, 0.2616, 0.7518], ["O", 0.0038, 0.0315, 0.9026], ["Sm", 0.2581, 0.109, 0.8785], ["O", 0.0151, 0.5783, 0.9039], ["Sm", 0.8288, 0.5205, 0.9387], ["O", 0.1938, 0.3903, 0.9643], ["O", 0.3063, 0.2931, 0.9047], ["Sm", 0.3674, 0.6258, 0.771], ["O", 0.7382, 0.2141, 0.9007], ["O", 0.8239, 0.6805, 0.9631], ["O", 0.1355, 0.4594, 0.8481], ["Nb", 0.5673, 0.3239, 0.7664], ["O", 0.0205, 0.9973, 0.6183], ["O", 0.8725, 0.7531, 0.672], ["O", 0.4166, 0.6938, 0.6773], ["Sm", 0.1648, 0.5537, 0.9402], ["Sm", 0.664, 0.651, 0.8211], ["Sm", 0.8793, 0.6318, 0.7659], ["O", 0.228, 0.8235, 0.6152], ["O", 0.1449, 0.117, 0.8421], ["Sm", 0.1039, 0.2052, 0.9371], ["O", 0.2906, 0.7072, 0.805], ["O", 0.0629, 0.6088, 0.6721], ["O", 0.1555, 0.3966, 0.6761], ["O", 0.9575, 0.537, 0.6173], ["Sm", 0.8314, 0.2825, 0.759], ["O", 0.0956, 0.3681, 0.9087], ["Sm", 0.5159, 0.7029, 0.9369], ["O", 0.8831, 0.1863, 0.6181], ["Sm", 0.7006, 0.1211, 0.6434], ["O", 0.1861, 0.9812, 0.6643], ["O", 0.4716, 0.1821, 0.8558], ["O", 0.6824, 0.868, 0.9643], ["O", 0.8675, 0.717, 0.9039], ["Sm", 0.302, 0.9711, 0.9432], ["Nb", 0.1639, 0.1387, 0.6442], ["Sm", 0.8471, 0.9821, 0.7658], ["O", 0.0293, 0.0073, 0.9638], ["O", 0.9598, 0.6991, 0.7239], ["Sm", 0.0344, 0.9048, 0.7017], ["O", 0.8311, 0.7891, 0.7845], ["Sm", 0.4562, 0.1759, 0.655], ["O", 0.297, 0.4691, 0.7331], ["Sm", 0.2117, 0.5749, 0.7068], ["O", 0.6578, 0.3316, 0.9605], ["O", 0.4883, 0.5957, 0.8515], ["Sm", 0.5482, 0.9048, 0.7065], ["Sm", 0.6887, 0.0737, 0.9386], ["O", 0.5145, 0.5269, 0.9609], ["O", 0.1429, 0.7786, 0.9615], ["O", 0.6284, 0.8551, 0.6208], ["Sm", 0.7005, 0.1643, 0.8259], ["O", 0.9745, 0.3929, 0.7232], ["O", 0.5011, 0.0262, 0.6186], ["Sm", 0.3658, 0.4876, 0.6532], ["O", 0.4943, 0.9986, 0.9624], ["O", 0.0371, 0.7295, 0.8498], ["Nb", 0.6088, 0.2633, 0.8839], ["O", 0.893, 0.1849, 0.8503], ["O", 0.8519, 0.3036, 0.6698], ["Sm", 0.0365, 0.4108, 0.64], ["O", 0.6423, 0.4243, 0.9027], ["O", 0.2892, 0.5967, 0.6203], ["O", 0.6917, 0.9005, 0.9112], ["O", 0.2017, 0.4001, 0.7864], ["O", 0.6388, 0.3886, 0.6751], ["O", 0.4846, 0.0043, 0.6749], ["Sm", 0.4026, 0.8166, 0.6394], ["O", 0.6169, 0.9688, 0.8481], ["O", 0.3891, 0.2354, 0.7532], ["O", 0.0576, 0.0859, 0.7859]]}, "definitions": "The barrier for holes is the channel's valence edge less the insulator's, and that for electrons is the insulator's conduction edge less the channel's. By our own rule, the glass's valence edge passes over one filled level for every 20 anions, which in oxides usually puts it 0.2 to 0.7 eV under the highest, and with nitrogen can put it further. Its conduction edge passes over up to as many empty levels that are spread over fewer than ten atoms.", "run_times": ["r²SCAN and HSE06 on the channel's crystal in our DFT code (4 atoms): 11 s on 16 vCPUs (Intel Xeon).", "melt, quench and vibrations of the glass with PET-MAD, 6 runs (99 atoms): 1,096 to 3,102 s each on 4 vCPUs (AMD EPYC, Intel Xeon).", "r²SCAN relaxation of the glass in our DFT code, 6 runs (99 atoms): 190 to 900 s each on 16 vCPUs (AMD EPYC, Intel Xeon).", "levels of the glass in our DFT code, once with HSE06 and twice with dielectric-dependent PBE0, 6 runs (99 atoms): 248 to 520 s each on 16 vCPUs (AMD EPYC, Intel Xeon).", "melt and quench of the insulator on the channel with PET-MAD, 10 runs (281 atoms): 1,235 to 3,147 s each on 16 vCPUs (AMD EPYC).", "r²SCAN relaxation of the stack in our DFT code, 10 runs (371 atoms): 451 to 1,126 s each on 16 vCPUs (AMD EPYC, Intel Xeon)."]}